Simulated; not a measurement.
{"formula": "Sr2RhTiO6", "space_group": "Fm-3m", "property": "magnetic ordering temperature, exchange couplings and magnons", "method": {"name": "r²SCAN linear response, with a classical Monte Carlo", "program": "The DFT code and UppASD 6.0.2"}, "notes": ["These values belong to the calculated collinear order, which may well not be the real one, and another order would have others.", "The spins are turned slightly, with all the electrons free to relax, and the energy is mapped on E = −Σ J e·e over pairs of unit vectors, so a positive J favours parallel spins.", "The Curie–Weiss temperature is much rougher than an ordering temperature, and can have the wrong sign where couplings compete.", "A coupling's neighbours are the number of such pairs that an atom of its first site has, on average.", "The remaining notes are on the crystal's structure and ground state.", "Without a U, r²SCAN can turn an insulating oxide or halide with moments into a metal.", "r²SCAN can give a metal moments that are too large, or that the real one lacks, and can choose the wrong order."], "caution": "Some of these results are doubtful; see the notes after them.", "values": {"curie_temperature_K": 209, "mean_field_temperature_K": 309, "curie_weiss_temperature_K": 309, "model_keeps_the_order": true, "magnon_bandwidth_meV": 225, "mean_spins_with_what_they_induce_μB": {"Rh": 1.0}, "chief_couplings": [{"pair": "Rh–Rh", "distance_Å": 5.53, "neighbours": 12, "J_meV": 8.1}, {"pair": "Rh–Rh", "distance_Å": 7.82, "neighbours": 6, "J_meV": 1.0}, {"pair": "Rh–Rh", "distance_Å": 9.58, "neighbours": 24, "J_meV": -0.7}, {"pair": "Rh–Rh", "distance_Å": 12.36, "neighbours": 24, "J_meV": -0.38}]}, "structure": {"cell": {"a": 7.82}, "sites": [["Sr", "8c", 0.25, 0.25, 0.25], ["Rh", "4a", 0, 0, 0], ["Ti", "4b", 0.5, 0.5, 0.5], ["O", "24e", 0.2521, 0, 0]], "relaxed_in": "r²SCAN", "starting_structure": "a calculated one from the Alexandria database"}, "ground_state": {"method": "r²SCAN", "program": "dft", "energy_above_hull_meV_per_atom": 0, "magnetic_order": "ferromagnetic"}, "notes_on_the_results": {"notes": ["An oxide or a halide without a gap is often a false metal, whose couplings can be far from the real crystal's.", "In this calculation it is a metal.", "All of one atom's couplings add up to: Rh +79.8 meV. The model fades them out between 12 and 24 Å, and each sum is of the faded ones, though the chief couplings are given whole.", "In the model this order is stable against every small turn, so no spiral, canting or other order lies lower.", "Moments this small change their size as they turn, which the model leaves out, so the temperatures may be wrong by a factor of two or more.", "The magnons are from linear spin-wave theory without anisotropy, and the stiffness D of ħω = Dq² is 366 meV Å². That is an exchange stiffness A of 1.2 pJ/m. But the long waves depend too much on distant couplings for that to be given as a value. The higher magnons would be broadened by the electrons' spin flips. The model holds these small moments at a fixed size, so its magnons may be far off.", "The response is on a k-mesh of 729 points, with a smearing of 0.1 eV.", "A metal's distant couplings converge slowly. In our test on 142 metals of up to 16 atoms, by the force theorem, a k-mesh 1.5 times as fine, with the couplings faded out by 36 Å, changed the mean-field temperature by a median 1%. It changed those stiffnesses and magnon speeds that we would give as values by a median 3%, and one in ten by over 14%, and it reversed the order's stability against small turns in 9 of the metals.", "The remaining notes are on the crystal's structure and ground state.", "The Rh ions lie on a symmetry axis and, by a rough count from the net moment, may have their d level partly filled. Uniform strains that split it led to no clearly lower state, but no run started from a Jahn–Teller distortion that alternates from ion to ion. So r²SCAN could have missed a gap that needs such a distortion, or an order of the orbitals or charges.", "The ground state leaves out spin–orbit coupling, which is strong on Rh, and can change or remove the moments, and with them the order and any gap."]}, "run_times": {"this_property": ["r²SCAN single point (10 atoms, 5×5×5 k-mesh, spin-polarised, light settings): 5 s on 4 vCPUs (Intel Xeon).", "r²SCAN single point with exchange couplings (10 atoms, 9×9×9 k-mesh, spin-polarised): 4.3 min on 4 vCPUs (Intel Xeon).", "UppASD, classical Heisenberg Monte Carlo temperature scan with the model's ground state and spin waves (1 spin and 229 couplings per cell, supercells of some thousands of spins): 4.5 min on 2 vCPUs (AMD EPYC).", "Together these used 26 vCPU-minutes."]}}